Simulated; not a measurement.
{"formula": "Zn2GaAsO6", "space_group": "C2/c", "property": "orbital make-up of the electronic states", "method": {"name": "r²SCAN, with Löwdin's projections of the states", "program": "our DFT code", "known_error": "In our tests on 61 crystals, our DFT code and VASP agreed within 0.05 eV on a centre and 1 point on a share nine times in ten, but another choice of orbitals often changes a share by 10 to 60% of itself, and typically moves a centre by 0.1 eV, or by 0.3 for an early metal's d and 0.7 for a metal's p."}, "notes": ["Our DFT code projects the states on free atoms' orbitals, made orthogonal by Löwdin's method, and our own script averages over energy, so counts and shares are approximate.", "A shell's centre is the mean energy of the middle 80% of its filled states, over all its element's atoms, and its marks are the means around their 10% and 90% points. Its count includes its share of the bonds, so a formally empty shell has one too.", "What a shell has below the lowest energy that is counted, as in the 2s bands of N, O and F, is left out, so its count can be short.", "In our tests against measurement (in arXiv:1505.05245 and arXiv:2007.11150), r²SCAN put the d states of Zn and Cd 1.6 to 3.2 eV too high.", "Energies are from the valence-band top, and states are counted down to −12 eV, or −17 for Zn 3d, Ga 4s and As 4s. A shell may have gaps between its marks, so its centre is a mean and needn't be a level. Weight in a distant band can pull a mark far out, and the centre too.", "The shares of the highest filled and the lowest empty state are means over any states that are degenerate with them. Those within 0.3 eV can differ, since a flatter band nearby can outweigh that state.", "The remaining notes are on the crystal's structure and ground state.", "The gap in r²SCAN is typically 20 to 30% too narrow, by our tests."], "caution": "Some of these results are doubtful; see the notes after them.", "values": {"filled_shells": {"Zn 3d": {"electrons_per_atom": 9.9, "centre_eV": -4.07, "lower_mark_eV": -5.4, "upper_mark_eV": -1.9}, "Ga 4s": {"electrons_per_atom": 0.5, "centre_eV": -5.91, "lower_mark_eV": -7.4, "upper_mark_eV": -3.3}, "Ga 4p": {"electrons_per_atom": 0.7, "centre_eV": -3.96, "lower_mark_eV": -6.2, "upper_mark_eV": -1.8}, "As 4s": {"electrons_per_atom": 0.7, "centre_eV": -9.44, "lower_mark_eV": -9.7, "upper_mark_eV": -7.0}, "As 4p": {"electrons_per_atom": 1.2, "centre_eV": -5.4, "lower_mark_eV": -6.4, "upper_mark_eV": -2.8}, "O 2p": {"electrons_per_atom": 5.1, "centre_eV": -2.72, "lower_mark_eV": -6.3, "upper_mark_eV": -0.3}}, "shares_within_0.3_eV_of_the_valence_band_top_percent": {"O 2p": 89, "Zn 3d": 9, "the rest": 2}, "shares_within_0.3_eV_of_the_conduction_band_bottom_percent": {"As 4s": 15, "O 2p": 12, "Ga 4s": 9, "the rest": 63}, "shares_of_the_highest_filled_state_percent": {"O 2p": 91, "Zn 3d": 8, "the rest": 1}, "shares_of_the_lowest_empty_state_percent": {"As 4s": 15, "Ga 4s": 10, "O 2p": 7, "the rest": 67}}, "structure": {"cell": {"a": 9.515, "b": 8.683, "c": 5.108, "beta": 97.12}, "sites": [["Zn", "8f", 0.1846, 0.0968, 0.293], ["Ga", "4e", 0, 0.4123, 0.25], ["As", "4e", 0, 0.7642, 0.25], ["O", "8f", 0.102, 0.2611, 0.0728], ["O", "8f", 0.1066, 0.4097, 0.6214], ["O", "8f", 0.123, 0.1034, 0.6436]], "relaxed_in": "r²SCAN", "starting_structure": "a calculated one from the Alexandria database"}, "ground_state": {"method": "r²SCAN", "program": "our DFT code", "energy_above_hull_meV_per_atom": 37, "magnetic_order": "none"}, "notes_on_the_results": {"notes": ["The rest of the states lies in shells that aren't named, such as most elements' outer s, or in no orbital, as between the atoms. At the conduction-band bottom it is so large that the named shells are a poor description. Most metals' empty p shells aren't projected on, so their neighbours' counts and shares take in part of that weight."]}, "run_times": {"this_property": ["Our DFT code, r²SCAN single point with density of states (20 atoms, 80 k-points, 891-point k-mesh for the density of states): 33 s on 16 vCPUs (AMD EPYC)."]}}